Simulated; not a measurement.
{"formula": "FeSb2S4", "space_group": "Pnma", "property": "effective masses", "method": {"name": "r²SCAN without spin–orbit coupling or phonons, as the bare bands' conductivity masses, averaged over each edge's carriers at 300 K", "program": "The DFT code and BoltzTraP2 26.3.1", "known_error": "We have no test on magnets or on bands as narrow as its holes', whose masses depend strongly on the functional, and whose real carriers often hop as small polarons."}, "notes": ["A carrier's mass is the harmonic mean over directions.", "The distance to the next band is the least at one k-point, among the states within 0.1 eV of the edge.", "The masses are averaged over magnetic domains.", "The moments are held in their order, which a real crystal may have lost at 300 K. Another order, even of nearly the same energy, can halve or double a heavy mass.", "The remaining notes are on the crystal's structure and ground state.", "r²SCAN can choose the wrong magnetic order, or give one to a crystal that really has none."], "caution": "Some of these results are doubtful; see the notes after them.", "values": {"electron_mass_mₑ": 1.7, "electron_masses_by_direction_mₑ": {"along b": 0.97, "along a": 1.8, "along c": 5.0}, "electron_density_of_states_mass_mₑ": 2.2, "effective_density_of_conduction_states_at_300_K_per_cm3": 8.4e+19, "distance_to_the_next_conduction_band_of_its_spin_eV": 0.0, "hole_mass_mₑ": 21, "hole_masses_by_direction_mₑ": {"along b": 18, "along c": 19, "along a": 29}, "hole_density_of_states_mass_mₑ": 14, "effective_density_of_valence_states_at_300_K_per_cm3": 1.4e+21, "distance_to_the_next_valence_band_of_its_spin_eV": 0.0}, "structure": {"cell": {"a": 11.589, "b": 3.753, "c": 14.387}, "sites": [["Fe", "4c", 0.1818, 0.25, 0.1656], ["Sb", "4c", 0.0386, 0.25, 0.6183], ["Sb", "4c", 0.3576, 0.25, 0.4392], ["S", "4c", 0.0737, 0.25, 0.3077], ["S", "4c", 0.201, 0.25, 0.7257], ["S", "4c", 0.2711, 0.25, 0.0081], ["S", "4c", 0.4506, 0.25, 0.5951]], "relaxed_in": "r²SCAN", "starting_structure": "a measured one from the Crystallography Open Database"}, "ground_state": {"method": "r²SCAN", "program": "dft", "energy_above_hull_meV_per_atom": 37, "magnetic_order": "antiferromagnetic"}, "notes_on_the_results": {"notes": ["The gap of these bands, 0.63 eV, is well under HSE06's, 1.75, but HSE06 can overstate the gaps of such compounds, so either may be the nearer.", "The magnetic cell is twice as large as the crystal's primitive cell. That folds the bands, so the next band can be the same one, brought from another wavevector.", "The remaining notes are on the crystal's structure and ground state.", "Without a U, the gap in r²SCAN of a compound with moments on an open d shell can be several times too narrow."]}, "run_times": {"this_property": ["r²SCAN single point with band energies, 9 runs (56 atoms, 36 k-points, spin-polarised): from 53 s (bands at 2 k-points) to 6.9 min (bands at 205 k-points) on 16 vCPUs (AMD EPYC), summing to 39 min.", "BoltzTraP2, band interpolation and Boltzmann transport (56 atoms, 28 bands, 350 irreducible k-points): 23 s on 4 vCPUs (AMD EPYC).", "Together these used 10 vCPU-hours."]}}